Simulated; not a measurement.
{"series": "A radical takes an atom from the surface (the etchant: Cl; the atom's end groups: H; the atom's bonds to the solid: 3; the kind of bond: an end group's)", "what_changes": "the surface and its site", "about": "These values are gathered from the members' own records, and the series may have further members that aren't given here. A pair of members is compared in the methods that have both. The methods disagree on it if two put it in opposite orders, each by more than any stated margin, and it's otherwise too close to tell if one is within that margin. Signs are counted likewise. A percentage is null where the mean size is within the margin. Agreement between methods doesn't show that they're right.", "quantities": [{"quantity": "the largest rise on the whole way from the reactants to the products, any desorption included, in eV", "methods_and_checks": ["Plane-wave PAW DFT on slabs in the DFT code, with no zero-point terms. A learned potential proposed the structures, r²SCAN+rVV10 converged them, and any other method is a single point on those. For five abstractions of H from silanes and germane by H or Br atoms in the gas, whose measured activation energies are 0.03 to 0.22 eV, r²SCAN+rVV10 and HSE06-D3(BJ) gave no barrier, and CCSD(T) on r²SCAN+rVV10's paths was 67% too low, so all missed our mark. RPBE has no dispersion term, so can put a state that dispersion binds, as it does a large adsorbed molecule, far too high. The methods' agreement is therefore also counted without it. A value “on a cluster” is a hybrid's on the slab, corrected to the named method on a cluster that is cut from it, and so isn't independent of that hybrid's."], "members": [{"member": "4H-SiC(000-1), with one H on each top C atom; site 1; (*Si)₃CH; bond to H", "note": "No saddle was found. Its own record lists a doubt. It rests on a state in which the gas has taken part of an electron from the slab with no covalent bond, which semilocal DFT probably puts too low.", "r²SCAN+rVV10": 0.95, "HSE06-D3(BJ)": 0.69, "rev-vdW-DF2": 1.15, "RPBE": 0.81}, {"member": "diamond(100)-(2×1), with one H on each dimer atom; site 1; (*C)₂(*CH)CH; bond to H", "note": "No saddle was found. Its own record lists a doubt. It rests on a state in which the gas has taken part of an electron from the slab with no covalent bond, which semilocal DFT probably puts too low.", "r²SCAN+rVV10": 0.91, "CCSD(T) on a cluster": 0.67, "HSE06-D3(BJ)": 0.74, "rev-vdW-DF2": 1.07, "RPBE": 0.7, "ωB97M-V on a cluster": 0.7}, {"member": "diamond(111), with one H on each top C atom; site 1; (*C)₃CH; bond to H", "note": "No saddle was found. Its own record lists a doubt. It rests on a state in which the gas has taken part of an electron from the slab with no covalent bond, which semilocal DFT probably puts too low.", "r²SCAN+rVV10": 1.03, "HSE06-D3(BJ)": 0.69, "rev-vdW-DF2": 1.16, "RPBE": 0.8}], "agreement": {"margin": 0.03, "all methods but RPBE and CCSD(T) on a cluster and ωB97M-V on a cluster": {"on_each_member's_sign": {"agree": 3, "disagree": 0}, "on_each_pair's_order": {"agree": 0, "disagree": 2, "too_close_to_tell": 1}}, "all methods": {"on_each_member's_sign": {"agree": 3, "disagree": 0}, "on_each_pair's_order": {"agree": 0, "disagree": 2, "too_close_to_tell": 1}}, "HSE06-D3(BJ) against r²SCAN+rVV10": {"on_each_member's_sign": {"agree": 3, "disagree": 0}, "on_each_pair's_order": {"agree": 0, "disagree": 2, "too_close_to_tell": 1}, "mean_difference": -0.257, "mean_absolute_difference_as_percent_of_the_mean_size": 26.6, "mean_absolute_difference_in_changes_between_members_as_percent_of_their_mean_size": 141.7}, "rev-vdW-DF2 against r²SCAN+rVV10": {"on_each_member's_sign": {"agree": 3, "disagree": 0}, "on_each_pair's_order": {"agree": 2, "disagree": 0, "too_close_to_tell": 1}, "mean_difference": 0.163, "mean_absolute_difference_as_percent_of_the_mean_size": 17.0, "mean_absolute_difference_in_changes_between_members_as_percent_of_their_mean_size": 58.3}, "RPBE against r²SCAN+rVV10": {"on_each_member's_sign": {"agree": 3, "disagree": 0}, "on_each_pair's_order": {"agree": 2, "disagree": 0, "too_close_to_tell": 1}, "mean_difference": -0.193, "mean_absolute_difference_as_percent_of_the_mean_size": 20.1, "mean_absolute_difference_in_changes_between_members_as_percent_of_their_mean_size": 75.0}}}, {"quantity": "the adsorption energy, in eV", "methods_and_checks": ["Plane-wave PAW DFT on slabs in the DFT code, with no zero-point terms. A learned potential proposed the structures, r²SCAN+rVV10 converged them, and any other method is a single point on those. For five abstractions of H from silanes and germane by H or Br atoms in the gas, whose measured activation energies are 0.03 to 0.22 eV, r²SCAN+rVV10 and HSE06-D3(BJ) gave no barrier, and CCSD(T) on r²SCAN+rVV10's paths was 67% too low, so all missed our mark. RPBE has no dispersion term, so can put a state that dispersion binds, as it does a large adsorbed molecule, far too high. The methods' agreement is therefore also counted without it. A value “on a cluster” is a hybrid's on the slab, corrected to the named method on a cluster that is cut from it, and so isn't independent of that hybrid's."], "members": [{"member": "4H-SiC(000-1), with one H on each top C atom; site 1; (*Si)₃CH; bond to H", "note": "Its own record lists a doubt. It rests on a state in which the gas has taken part of an electron from the slab with no covalent bond, which semilocal DFT probably puts too low.", "r²SCAN+rVV10": -1.16, "HSE06-D3(BJ)": -0.79, "rev-vdW-DF2": -1.34, "RPBE": -1.05}, {"member": "diamond(100)-(2×1), with one H on each dimer atom; site 1; (*C)₂(*CH)CH; bond to H", "note": "Its own record lists a doubt. It rests on a state in which the gas has taken part of an electron from the slab with no covalent bond, which semilocal DFT probably puts too low.", "r²SCAN+rVV10": -0.93, "CCSD(T) on a cluster": -0.42, "HSE06-D3(BJ)": -0.65, "rev-vdW-DF2": -1.04, "RPBE": -0.75, "ωB97M-V on a cluster": -0.51}, {"member": "diamond(111), with one H on each top C atom; site 1; (*C)₃CH; bond to H", "note": "Its own record lists a doubt. It rests on a state in which the gas has taken part of an electron from the slab with no covalent bond, which semilocal DFT probably puts too low.", "r²SCAN+rVV10": -1.23, "HSE06-D3(BJ)": -0.78, "rev-vdW-DF2": -1.31, "RPBE": -1.07}], "agreement": {"margin": 0.03, "all methods but RPBE and CCSD(T) on a cluster and ωB97M-V on a cluster": {"on_each_member's_sign": {"agree": 3, "disagree": 0}, "on_each_pair's_order": {"agree": 2, "disagree": 0, "too_close_to_tell": 1}}, "all methods": {"on_each_member's_sign": {"agree": 3, "disagree": 0}, "on_each_pair's_order": {"agree": 2, "disagree": 0, "too_close_to_tell": 1}}, "HSE06-D3(BJ) against r²SCAN+rVV10": {"on_each_member's_sign": {"agree": 3, "disagree": 0}, "on_each_pair's_order": {"agree": 2, "disagree": 0, "too_close_to_tell": 1}, "mean_difference": 0.367, "mean_absolute_difference_as_percent_of_the_mean_size": 33.1, "mean_absolute_difference_in_changes_between_members_as_percent_of_their_mean_size": 56.7}, "rev-vdW-DF2 against r²SCAN+rVV10": {"on_each_member's_sign": {"agree": 3, "disagree": 0}, "on_each_pair's_order": {"agree": 2, "disagree": 0, "too_close_to_tell": 1}, "mean_difference": -0.123, "mean_absolute_difference_as_percent_of_the_mean_size": 11.1, "mean_absolute_difference_in_changes_between_members_as_percent_of_their_mean_size": 33.3}, "RPBE against r²SCAN+rVV10": {"on_each_member's_sign": {"agree": 3, "disagree": 0}, "on_each_pair's_order": {"agree": 2, "disagree": 0, "too_close_to_tell": 1}, "mean_difference": 0.15, "mean_absolute_difference_as_percent_of_the_mean_size": 13.6, "mean_absolute_difference_in_changes_between_members_as_percent_of_their_mean_size": 23.3}}}, {"quantity": "the reaction energy, in eV", "methods_and_checks": ["Plane-wave PAW DFT on slabs in the DFT code, with no zero-point terms. A learned potential proposed the structures, r²SCAN+rVV10 converged them, and any other method is a single point on those. For five abstractions of H from silanes and germane by H or Br atoms in the gas, whose measured activation energies are 0.03 to 0.22 eV, r²SCAN+rVV10 and HSE06-D3(BJ) gave no barrier, and CCSD(T) on r²SCAN+rVV10's paths was 67% too low, so all missed our mark. RPBE has no dispersion term, so can put a state that dispersion binds, as it does a large adsorbed molecule, far too high. The methods' agreement is therefore also counted without it. A value “on a cluster” is a hybrid's on the slab, corrected to the named method on a cluster that is cut from it, and so isn't independent of that hybrid's."], "members": [{"member": "4H-SiC(000-1), with one H on each top C atom; site 1; (*Si)₃CH; bond to H", "note": "Its own record lists a doubt.", "r²SCAN+rVV10": -0.21, "CCSD(T) on a cluster": 0.02, "HSE06-D3(BJ)": -0.1, "rev-vdW-DF2": -0.19, "RPBE": -0.24, "ωB97M-V on a cluster": -0.03}, {"member": "diamond(100)-(2×1), with one H on each dimer atom; site 1; (*C)₂(*CH)CH; bond to H", "note": "Its own record lists a doubt.", "r²SCAN+rVV10": -0.03, "CCSD(T) on a cluster": 0.25, "HSE06-D3(BJ)": 0.09, "rev-vdW-DF2": 0.04, "RPBE": -0.05, "ωB97M-V on a cluster": 0.19}, {"member": "diamond(111), with one H on each top C atom; site 1; (*C)₃CH; bond to H", "note": "Its own record lists a doubt.", "r²SCAN+rVV10": -0.21, "CCSD(T) on a cluster": 0.08, "HSE06-D3(BJ)": -0.1, "rev-vdW-DF2": -0.15, "RPBE": -0.27, "ωB97M-V on a cluster": 0.01}], "agreement": {"margin": 0.03, "all methods but CCSD(T) on a cluster and RPBE and ωB97M-V on a cluster": {"on_each_member's_sign": {"agree": 2, "disagree": 0, "too_close_to_tell": 1}, "on_each_pair's_order": {"agree": 2, "disagree": 0, "too_close_to_tell": 1}}, "all methods": {"on_each_member's_sign": {"agree": 0, "disagree": 2, "too_close_to_tell": 1}, "on_each_pair's_order": {"agree": 2, "disagree": 0, "too_close_to_tell": 1}}, "HSE06-D3(BJ) against r²SCAN+rVV10": {"on_each_member's_sign": {"agree": 2, "disagree": 0, "too_close_to_tell": 1}, "on_each_pair's_order": {"agree": 2, "disagree": 0, "too_close_to_tell": 1}, "mean_difference": 0.113, "mean_absolute_difference_as_percent_of_the_mean_size": 75.6, "mean_absolute_difference_in_changes_between_members_as_percent_of_their_mean_size": 5.6}, "rev-vdW-DF2 against r²SCAN+rVV10": {"on_each_member's_sign": {"agree": 2, "disagree": 0, "too_close_to_tell": 1}, "on_each_pair's_order": {"agree": 2, "disagree": 0, "too_close_to_tell": 1}, "mean_difference": 0.05, "mean_absolute_difference_as_percent_of_the_mean_size": 33.3, "mean_absolute_difference_in_changes_between_members_as_percent_of_their_mean_size": 27.8}, "CCSD(T) on a cluster against r²SCAN+rVV10": {"on_each_member's_sign": {"agree": 0, "disagree": 1, "too_close_to_tell": 2}, "on_each_pair's_order": {"agree": 2, "disagree": 0, "too_close_to_tell": 1}, "mean_difference": 0.267, "mean_absolute_difference_as_percent_of_the_mean_size": 177.8, "mean_absolute_difference_in_changes_between_members_as_percent_of_their_mean_size": 33.3}, "RPBE against r²SCAN+rVV10": {"on_each_member's_sign": {"agree": 2, "disagree": 0, "too_close_to_tell": 1}, "on_each_pair's_order": {"agree": 2, "disagree": 0, "too_close_to_tell": 1}, "mean_difference": -0.0367, "mean_absolute_difference_as_percent_of_the_mean_size": 24.4, "mean_absolute_difference_in_changes_between_members_as_percent_of_their_mean_size": 22.2}, "ωB97M-V on a cluster against r²SCAN+rVV10": {"on_each_member's_sign": {"agree": 0, "disagree": 0, "too_close_to_tell": 3}, "on_each_pair's_order": {"agree": 2, "disagree": 0, "too_close_to_tell": 1}, "mean_difference": 0.207, "mean_absolute_difference_as_percent_of_the_mean_size": 137.8, "mean_absolute_difference_in_changes_between_members_as_percent_of_their_mean_size": 22.2}}}]}